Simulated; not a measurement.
{"formula": "BaHfGeO5", "space_group": "C2/c", "property": "large polarons", "method": {"name": "r²SCAN, by Fröhlich's model and Feynman's solution of it, from the band masses, the Born charges and the vibrations at Γ", "program": "dft", "known_error": "In our tests on six simple semiconductors and halides, the electrons' coupling lay within 20% of the value that follows from measurements in five (listed by Devreese, arXiv:cond-mat/0004497) and was half of it in CuCl (whose measured phonon we took from memory), and holes, edges of d or f bands and compounds of Pb, Bi or Po weren't tested."}, "notes": ["Spin–orbit coupling is left out. Where an edge is made of the levels of Hf, other than s levels, it can change that carrier's mass severalfold, and the other values change with the mass.", "Masses are in electron masses, at the polar phonons' energy from each band edge, and α is the Fröhlich coupling. The model leaves out short-range forces, which can trap a carrier whatever its α.", "Here k is in the reciprocal vectors of the cell that is given.", "The remaining notes are on the crystal's structure and ground state.", "The gap in r²SCAN is typically 20 to 30% too narrow, by our tests."], "structure": {"cell": {"a": 7.142, "b": 9.547, "c": 7.619, "beta": 113.71}, "sites": [["Ba", "4e", 0, 0.3315, 0.25], ["Hf", "4a", 0, 0, 0], ["Ge", "4e", 0, 0.6875, 0.25], ["O", "4e", 0, 0.0649, 0.25], ["O", "8f", 0.0906, 0.206, 0.6108], ["O", "8f", 0.192, 0.425, 0.9054]], "relaxed_in": "r²SCAN", "starting_structure": "a calculated one from the Alexandria database"}, "values": {"electron_frohlich_coupling": 2.43, "electron_polaron_binding_meV": 143, "electron_polaron_mass_m_e": 0.78, "hole_frohlich_coupling": 6.23, "hole_polaron_binding_meV": null, "hole_polaron_mass_m_e": null, "mean_longitudinal_polar_phonon_meV": 57}, "ground_state": {"method": "r²SCAN", "program": "dft", "energy_above_hull_meV_per_atom": 9, "magnetic_order": "none"}, "notes_on_the_results": {"notes": ["ε∞ is 3.61 and ε₀ is 16.7, and 1/ε∞ − 1/ε₀, as a mean over directions, is 0.216. The longitudinal polar modes that screen most lie between 27 and 97 meV. One mean stands for them only roughly.", "Electrons, at Γ: the conductivity mass is 0.48, and α uses ⟨√m⟩² = 0.47. Summed over the polar modes, α is 2.43, and with a mean phonon of 57 meV the length √(ħ/2mω) is 11.9 Å. The polaron is bound by 143 meV, and its mass is 0.78.", "Holes, at the zone-boundary point k = (0.5, 0.5, 0): the conductivity mass is 1.7, and α uses ⟨√m⟩² = 3.2. Summed over the polar modes, α is 6.23, and with a mean phonon of 58 meV the length √(ħ/2mω) is 4.5 Å. The polaron is bound by 407 meV, and its mass is 55. With the band's anisotropy, the coupling adds to the polaron's mass, to first order, as α = 10.96 would in a round band. By direction and band, the masses run from about 0.60 to 49 or more, so one mass stands for them only roughly. The polaron's binding and mass count as no value, since so strongly coupled a carrier may well trap itself and hop, which a large polaron's model doesn't describe. The conductivity mass and the polaron's mass are unsure, since they depend on how the band is interpolated and averaged between the calculated directions. Another valley at a point near k = (0.5, 0, −0.47), 0.10 eV further from the gap, is left out. At Γ the valence bands are within 0.02 eV of this edge, which a parabola with that conductivity mass wouldn't be, so the holes' values are rough.", "Each band within 0.12 eV of an edge is calculated out to 0.4 Å⁻¹ from it, and interpolated smoothly between the calculated directions. The conductivity mass is from the carriers' mean squared speed in those bands, by Boltzmann's weights. Their kT is set to two fifths of the phonons' energy, so that a parabolic band's current would be carried at that energy.", "For the coupling and the range of masses, a band is taken as a parabola in each direction, which understates α and the polaron's mass where it flattens further out. Where it doesn't reach the phonons' energy, the parabola is fitted where it comes nearest to that, and is rough. In the coupling, a split-off band counts by its Boltzmann factor at 300 K, or is left out if it's over 0.04 eV away and flat in some direction. A polaron's mass is the conductivity mass times the factor that Feynman's whole solution gives for the ellipsoid that best fits its band."]}, "run_times": {"this_property": ["r²SCAN DFPT Γ-point phonons, permittivity and Born charges with their ground state (16 atoms, 45 k-points, further k-points of its own for the field's response): 41 s on 16 vCPUs (AMD EPYC).", "r²SCAN single point with band energies, 2 runs (16 atoms, 45 k-points): 10 s (bands at 105 k-points) and 16 s (bands at 189 k-points) on 16 vCPUs (AMD EPYC).", "r²SCAN single point with band energies, 3 runs (16 atoms, 45 k-points): from 13 s (bands at 10 k-points) to 18 s (bands at 20 k-points) on 4 vCPUs (AMD EPYC), summing to 46 s.", "r²SCAN single point with band energies, 5 runs (16 atoms, 45 k-points): from 12 s to 39 s (both of those: bands at 15 k-points) on 4 vCPUs (Intel Xeon), summing to 1.9 min.", "Together these used 29 vCPU-minutes."]}}